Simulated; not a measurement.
{"formula": "EuScGe", "space_group": "I4/mmm", "property": "plasma frequency and Fermi velocity", "method": {"name": "r²SCAN", "program": "The DFT code and BoltzTraP2 26.3.1", "known_error": "In our tests on 28 metals, its plasma frequencies missed the measured ones by 13% in the median and were mostly too high, most of all in the magnets Fe and FeSn, at 1.7 and 2.6 times the measured."}, "notes": ["BoltzTraP2 interpolated the bands from 180 irreducible k-points. The sums over the Fermi surface are at 300 K, without spin–orbit coupling. The plasma frequency is Drude's, unscreened. All electrons are taken to have one mean free path λ, which isn't calculated. Correlations that make electrons heavier are left out.", "These are the figures of the magnetic order that is given, and can change much with that order.", "The remaining notes are on the crystal's structure and ground state.", "r²SCAN puts Eu's filled 4f levels too high, which narrows the gap of a compound of divalent Eu or closes it, and its volume can be 5% too small.", "r²SCAN can choose the wrong magnetic order in a metal."], "caution": "Some of these results are doubtful; see the notes after them.", "structure": {"cell": {"a": 4.386, "c": 15.999}, "sites": [["Eu", "4e", 0, 0, 0.1756], ["Sc", "4c", 0, 0.5, 0], ["Ge", "4e", 0, 0, 0.3809]], "relaxed_in": "r²SCAN", "starting_structure": "a calculated one from the Materials Project"}, "values": {"plasma_frequency_eV": 0.36, "rms_fermi_velocity_1e5_m_per_s": 0.85, "resistivity_times_mean_free_path_1e-16_ohm_m2": 394, "lowest_plasma_frequency_eV": 0.15, "highest_plasma_frequency_eV": 0.42, "resistivity_times_mean_free_path_along_best_axis_1e-16_ohm_m2": 284, "resistivity_times_mean_free_path_along_worst_axis_1e-16_ohm_m2": null}, "ground_state": {"method": "r²SCAN", "program": "dft", "energy_above_hull_meV_per_atom": 16, "magnetic_order": "antiferromagnetic"}, "notes_on_the_results": {"notes": ["The plasma frequency is 0.42 eV in the ab plane and 0.15 along c, with a root mean square of 0.36. On their own k-mesh, these sums have 0.17 states per eV and atom at the Fermi level.", "The resistivity times λ is 284 × 10⁻¹⁶ Ω m² in the ab plane and 1800 along c, with a harmonic mean of 394. A product of over 999 isn't given as a value, since it is only rough, and the k-mesh's noise can make it far too low.", "A plasma frequency under 0.2 eV may be mostly the k-mesh's noise."]}, "run_times": {"this_property": ["r²SCAN single point with band energies, 5 runs (12 atoms, 363 k-points, spin-polarised): from 27 s (bands at 40 k-points) to 71 s (bands at 320 k-points) on 16 vCPUs (AMD EPYC), summing to 3.9 min.", "BoltzTraP2, band interpolation and Boltzmann transport, 3 runs (12 atoms, 42 bands): from 5 s (40 irreducible k-points) to 6 s (180 irreducible k-points) on 4 vCPUs (Intel Xeon), summing to 17 s.", "Together these used 63 vCPU-minutes."]}}